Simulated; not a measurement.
{"formula": "La2Mg4RuPt", "space_group": "Amm2", "property": "Bader charges", "method": {"name": "r²SCAN, with Bader's analysis of the density", "program": "our DFT code", "known_error": "In our tests on over 100 crystals, our DFT code's and VASP's mean charges of an element differed by 0.01 e in the median, and by about 0.3 e at most, in perchlorates, where our DFT code's match a calculation with all the electrons."}, "notes": ["Sites are numbered by element in the order of the structure's list, and are given only where an element's atoms differ by 0.05 e or more.", "A Bader charge is not an oxidation state: in a salt it's usually smaller, and in an alloy it also counts how the atoms share the space.", "Our own script averages the atoms' charges, and gives any maximum of the density on a bond between two like atoms of a non-metal or metalloid to those atoms.", "Electrons between the atoms, as in an electride, count as an atom's unless the density has a maximum there.", "The values leave out spin–orbit coupling."], "caution": "The crystal's structure or ground state is in some doubt; see the notes after the results.", "structure": {"cell": {"a": 8.119, "b": 4.46, "c": 10.342}, "sites": [["La", "2a", 0, 0, 0], ["La", "2b", 0.5, 0, 0.1029], ["Mg", "4c", 0.1953, 0, 0.7019], ["Mg", "4c", 0.3015, 0, 0.383], ["Ru", "2a", 0, 0, 0.2312], ["Pt", "2b", 0.5, 0, 0.8222]], "relaxed_in": "r²SCAN", "starting_structure": "a calculated one from the Open Quantum Materials Database"}, "values": {"mean_charges_e": {"La": 1.13, "Mg": 1.05, "Ru": -3.28, "Pt": -3.17}, "charges_of_unlike_sites_e": {"La1": 1.0, "La2": 1.26, "Mg1": 1.18, "Mg2": 0.91}, "mean_basin_volumes_Å3": {"La": 26.4, "Mg": 12.0, "Ru": 43.9, "Pt": 42.7}}, "ground_state": {"method": "r²SCAN", "program": "our DFT code", "energy_above_hull_meV_per_atom": 18, "magnetic_order": "none"}, "notes_on_the_results": {"notes": ["The remaining notes are on the crystal's structure and ground state.", "The crystal's relaxation moved far from the starting structure."]}, "run_times": {"this_property": ["Our DFT code, r²SCAN single point with Bader charges (8 atoms, 480 k-points): 38 s on 4 vCPUs (AMD EPYC)."]}}